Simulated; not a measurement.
{"formula": "NbFe2", "space_group": "P6_3/mmc", "property": "relaxed structure and ground state", "method": {"name": "rev-vdW-DF2", "program": "VASP 6.6.1", "in_general": "The crystal is relaxed with density functional theory in VASP, a plane-wave PAW code, using rev-vdW-DF2, a nonlocal van der Waals functional, with spin. DFT starts from a learned potential's guess (PET-MAD or PET-OMat) where that lies near the starting structure, and from the starting structure too where the guess goes far. A few collinear magnetic orders are tried wherever a moment survives, and the relaxation keeps the starting symmetry unless such an order lowers it. All this is at 0 K, for perfectly ordered crystals, without zero-point energy, spin–orbit coupling or a Hubbard U. VASP gives the energies, forces and stresses, and our own optimiser moves the atoms and the cell, with the stress corrected for the finite cutoff.", "caveats": ["This functional's exchange is a GGA's, which makes a magnetic insulator's gap far too narrow, or closes it. In our test rev-vdW-DF2 gave NiCl₂ 1.0 eV, where HSE06 gave 4.2."]}, "notes": ["This functional's exchange is a GGA's, which makes a magnetic insulator's gap far too narrow, or closes it. In our test rev-vdW-DF2 gave NiCl₂ 1.0 eV, where HSE06 gave 4.2."], "structure": {"cell": {"a": 4.732, "c": 7.798}, "sites": [["Nb", "4f", "1/3", "2/3", 0.066], ["Fe", "2a", 0, 0, 0], ["Fe", "6h", 0.8292, 0.6584, 0.25]], "relaxed_in": "rev-vdW-DF2", "starting_structure": "a calculated one from the Materials Project", "before_relaxation": {"space_group": "P6_3/mmc", "cell": {"a": 4.777, "c": 8.078}, "sites": [["Nb", "4f", "1/3", "2/3", 0.0669], ["Fe", "2a", 0, 0, 0], ["Fe", "6h", 0.8297, 0.6594, 0.25]]}}, "values": {"volume_Å3_per_atom": 12.6, "density_g_per_cm3": 8.99, "formation_energy_eV_per_atom": -0.178, "band_gap_eV": 0.0, "magnetic_order": "ferrimagnetic", "net_spin_moment_μB_per_formula_unit": 0.41, "largest_atomic_spin_moment_μB": 1.1}, "notes_on_the_results": {"notes": ["Relaxed NbFe₂: space group P6_3/mmc, 12 atoms in the primitive cell, 12.60 Å³ per atom, 8.99 g/cm³", "Neighbours: Nb has 12 Fe (6 at 2.77, 3 at 2.78 and 3 at 2.80 Å) and 4 Nb (1 at 2.87 and 3 at 2.92 Å). Fe1 has 6 Fe at 2.40 Å and 6 Nb at 2.78 Å [icosahedron]. Fe2 has 6 Fe (2 at 2.31, 2 at 2.40 and 2 at 2.43 Å) and 6 Nb (4 at 2.77 and 2 at 2.80 Å) [icosahedron].", "Formation energy: −0.178 eV per atom, from bcc Nb (space group Im-3m) and ferromagnetic bcc Fe (space group Im-3m).", "Magnetism: undecided, since the lowest states are too close to rank with confidence. One has opposed spins and no net moment, and the results here are for another, which is ferrimagnetic, with a net moment of 0.41 μB per formula unit (μ₀M = 0.128 T). Spins are parallel out to 2.31 Å, and opposed in all of the Fe1–Fe2 pairs at 2.40 Å and in none of the Fe2–Fe2 pairs at 2.43 Å. The moments within atomic spheres, whose radii are about 0.4 of each atom's shortest bond and so grow with it, are Nb −0.10, Fe1 −1.10, Fe2 0.74 μB.", "This is the lowest state found from 29 collinear starts (one more did not converge). On the structure relaxed from parallel spins, rougher runs with fewer k-points give the states these energies in meV per Fe, by the share of pairs that are opposed: this order (all of Fe1–Fe2 at 2.40 Å, none of Fe2–Fe2 at 2.43 Å and none at 4.14 Å), 0; none of Fe2–Fe2 at 2.43 Å and all at 4.14 Å (1.0 μB on only 3/4 of the Fe), +5.6; 1/3 of Fe1–Fe2 at 2.40 Å, 2/3 of Fe2–Fe2 at 2.43 Å and 2/3 at 4.14 Å, +7.7. Some spins of a parallel start turned over by themselves, so there is no relaxed parallel state to compare with. The list leaves out further states, from +8.7 up.", "Band gap (rev-vdW-DF2): none, so it is a metal. The density of states at the Fermi level, averaged over about 0.1 eV, is 0.95 per eV per atom. Its spin polarisation is 13%, in favour of the majority spin."]}, "run_times": {"this_calculation": ["VASP, rev-vdW-DF2 single point, 34 runs (12 atoms): from 1.9 min (48 k-points, spin-polarised, light settings) to 57 min (196 k-points, spin-polarised, light settings) on 16 vCPUs, summing to 7.1 h.", "VASP, rev-vdW-DF2 single point, 3 runs (24 atoms, 96 k-points, spin-polarised, light settings): 22 min to 2.0 h each on 32 vCPUs (AMD EPYC), summing to 3.0 h.", "The learned potential PET-OMat, finite-difference Hessian to precondition DFT's relaxation, 13 runs: from 8 s to 13 s (both of those: 12 atoms) on 4 vCPUs (AMD EPYC), summing to 2.3 min.", "VASP, rev-vdW-DF2 relaxation, 9 runs (12 atoms, spin-polarised): from 19 min (196 k-points, 4 steps) to 1.7 h (144 k-points, 14 steps) on 16 vCPUs, summing to 6.4 h.", "VASP, rev-vdW-DF2 relaxation, 2 runs (24 atoms, 72 k-points, spin-polarised): 6.4 h (11 steps) and 7.4 h (16 steps) on 32 vCPUs (AMD EPYC).", "VASP, rev-vdW-DF2 single point, with its SCF unconverged, 2 runs (24 atoms, 96 k-points, spin-polarised, light settings): 2.2 to 2.6 h each on 32 vCPUs.", "VASP, check of an input that wasn't run, unfinished: 2 s on 32 vCPUs (AMD EPYC).", "VASP, rev-vdW-DF2 relaxation, unfinished (12 atoms, 196 k-points, spin-polarised): 6.0 h on 16 vCPUs (AMD EPYC).", "VASP, rev-vdW-DF2 relaxation, unfinished (24 atoms, 72 k-points, spin-polarised): 10 h on 32 vCPUs (AMD EPYC).", "VASP, rev-vdW-DF2 single point with band energies (12 atoms, 405 k-points, bands at 88 k-points, spin-polarised): 24 min on 16 vCPUs (AMD EPYC).", "Together these used 1333 vCPU-hours."]}}